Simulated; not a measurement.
{"formula": "YAg2", "space_group": "I4/mmm", "property": "electric field gradients and quadrupole couplings", "method": {"name": "r²SCAN", "program": "dft", "known_error": "In our tests on 74 crystals, 83 quadrupole couplings of various elements lay typically 10% from the measured ones, and within 25% four times in five, though small ones can be far off."}, "notes": ["The gradients are for atoms at rest. Vzz is the tensor's principal value of largest size."], "caution": "Some of these results are doubtful; see the notes after them.", "values": {"sites": {"Y": {"Vzz_1e21_V_per_m2": 0.86, "asymmetry": 0.0}, "Ag": {"Vzz_1e21_V_per_m2": -2.44, "asymmetry": 0.0, "Vzz_axis": "along c (along its bonds to Ag and Y)"}}}, "structure": {"cell": {"a": 3.715, "c": 9.226}, "sites": [["Y", "2a", 0, 0, 0], ["Ag", "4e", 0, 0, 0.3291]], "relaxed_in": "r²SCAN", "starting_structure": "a calculated one from the Materials Project"}, "ground_state": {"method": "r²SCAN", "program": "dft", "energy_above_hull_meV_per_atom": 0, "magnetic_order": "none"}, "notes_on_the_results": {"notes": ["By Löwdin's projections, Ag's d orbitals hold 9.77 electrons, and dxy + dx²−y² − (dxz + dyz)/2 − dz² is +0.02, with z along the axis of Vzz. These counts move charge from anions to cations, so they compare only between sites with like neighbours, and to about 0.03 electron. A positive imbalance makes Vzz more positive, but uneven p orbitals, which aren't counted, often outweigh it.", "At Y, a coarser mesh of k-points may change the gradient by up to a quarter, or by 0.04 × 10²¹ V/m² where it is small.", "The remaining notes are on the crystal's structure and ground state.", "Learned potentials relaxed some other structures of this formula and put them higher, and DFT didn't calculate them, so one may still be lower."]}, "run_times": {"this_property": ["r²SCAN single point with electric field gradients (3 atoms, 16,200 k-points): 10 s on 16 vCPUs (AMD EPYC).", "r²SCAN single point with electric field gradients (3 atoms, 6,561 k-points): 8 s on 4 vCPUs (AMD EPYC).", "r²SCAN single point (3 atoms, 3,888 k-points): 7 s on 4 vCPUs (AMD EPYC).", "Together these used 3.7 vCPU-minutes."]}}